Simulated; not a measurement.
{"material": "HfRh₃ on diamond(001)", "family": "contacts to diamond", "design": {"semiconductor": "diamond", "face": "(001)", "contact": "HfRh3", "termination": null}, "name": "HfRh₃ on diamond(001)", "semiconductor": "diamond", "semiconductor_face": "(001)", "contact": "HfRh3", "contact_structure": "relaxed from COD 1537856", "contact_space_group": "Pm-3m", "spin": "none, so any magnetic order is left out", "terminating_element": null, "segregated_element": null, "method": "Periodic cells of alternating semiconductor and contact, each with two interfaces and its own orientation of the contact, which takes the strain. The learned potential PET-MAD chose each cell's endings and arrangement. Our DFT code then relaxed all but the semiconductor's middle in r²SCAN (PAW, 480 eV). A barrier joins r²SCAN's Fermi level to the bulk's HSE06 band edges through the electrostatic potential in that middle, with spin–orbit coupling in the valence edge. It and the interface energy are means of the cell's two interfaces. The interface energy is against the bulk semiconductor and the strained contact, whose strain energy is the learned potential's, at the chemical potentials given, which are in the middle of any range that is left free, and against the pure element for any added atoms. That with no reservoir has each cell at the potentials that favour it least, of those that the two crystals allow. A relaxation has settled once its forces are under 0.12 eV/Å and the next step promises under 0.03 eV, or once they are under 0.35 eV/Å and two steps have gained under 0.03 eV.", "check_against_measurements": {"summary": "This method failed its comparison with measurements on such contacts. Against published hole barriers of 38 contacts on bare or terminated diamond, it was 0.62 eV off (root mean square), and 0.31 eV too high on average. The difference between two contacts or terminations was 0.66 eV off, which ties with the 0.67 eV of predicting none. Compounds and interface energies are unchecked. That comparison came before terminated faces were made to keep their order, and a rerun of most of those cases was no better. The calculated gap is 5.30 eV, against a measured 5.47 (as quoted by Baumann and Nemanich, Journal of Applied Physics 83, 2072, 1998). So these values are this method's, and aren't known to be a real contact's.", "properties": {}}, "notes": ["with one cell, the barrier is that of the arrangement found, and another search could give a different one", "every interface is clean and at 0 K; the search lets the outer 3 to 4 Å of each crystal mix, which for a reactive metal can take up most or all of the contact, as that may be only 11 Å thick", "the search is short and can miss the lowest arrangement, and the barriers have no image lowering or band bending", "the k-mesh is shifted to leave out the zone's centre, so states at a band's very edge aren't sampled; a negative barrier means that the Fermi level lies in the band, and its size is rough", "VASP supplied the band edges' small steps from the k-mesh to the true extrema, and the spin–orbit shift"], "electron_barrier_eV": 4.49, "hole_barrier_eV": 0.81, "hse06_band_gap_eV": 5.3, "interface_energy_J_per_m2": 3.97, "interface_energy_with_no_reservoir_J_per_m2": 4.49, "values_are": "means over the cells", "cells_without_a_result": 0, "barrier_standard_error_eV": 0.14, "barrier_standard_error_is": "from the 0.14 eV by which such a contact's cells usually scatter", "chemical_potentials_against_the_elements_eV": {"C": 0.0, "Hf": -1.56, "Rh": -0.52}, "cells": [{"contact_face": "(100)", "contact_strains_percent": [1.7, 1.7], "area_angstrom2": 31.7, "formula": "C105Hf8Rh20", "electron_barrier_eV": 4.49, "hole_barrier_eV": 0.81, "interface_energy_J_per_m2": 3.97, "k_mesh": [6, 6, 1], "largest_force_eV_per_angstrom": 0.345, "relaxation_settled": true, "thickest_mixed_layer_angstrom": 0.0, "contact_atoms": 28, "contact_atoms_over_3.6_angstrom_from_the_semiconductors": 20, "structure_from_the_learned_potential": {"lattice_angstrom": [[2.518, 5.035, 0.0], [-5.035, 2.518, 0.0], [-0.19, -0.483, 32.898]], "species": ["Rh", "Rh", "Rh", "Rh", "Hf", "Hf", "Rh", "Rh", "C", "C", "C", "C", "C", "C", "C", "C", "C", "C", "C", "C", "C", "C", "C", "C", "C", "C", "C", "C", "C", "C", "C", "C", "C", "C", "C", "C", "C", "C", "C", "C", "C", "C", "C", "C", "C", "C", "C", "C", "C", "C", "C", "C", "C", "C", "C", "C", "C", "C", "C", "C", "C", "C", "C", "C", "C", "C", "C", "C", "C", "C", "C", "C", "C", "C", "C", "C", "C", "C", "C", "C", "C", "C", "C", "C", "C", "C", "C", "C", "C", "C", "C", "C", "C", "C", "C", "C", "C", "C", "C", "C", "C", "C", "C", "C", "C", "C", "C", "C", "C", "C", "C", "C", "C", "Rh", "Rh", "Hf", "Hf", "Rh", "Rh", "Rh", "Rh", "Hf", "Hf", "Rh", "Rh", "Rh", "Rh", "Rh", "Rh", "Hf", "Hf", "Rh", "Rh"], "cartesian_positions_angstrom": [[-3.312, 2.216, -11.726], [-2.05, 4.801, -11.706], [-0.747, 0.946, -11.681], [0.5, 3.523, -11.66], [-1.434, 2.877, -9.999], [-2.633, 6.655, -9.789], [-3.888, 4.098, -9.702], [-0.19, 5.382, -9.667], [-3.764, 2.591, -8.115], [1.205, 4.634, -7.964], [1.254, 2.847, -7.966], [-1.228, 4.579, -7.911], [-1.255, 2.964, -7.863], [-2.504, 7.519, -7.214], [-2.543, 2.577, -7.172], [-2.519, 5.04, -7.132], [-0.002, 2.611, -7.098], [0.011, 4.93, -7.086], [0.013, 6.288, -6.293], [-0.02, 1.28, -6.298], [-2.454, 6.298, -6.236], [-2.585, 3.797, -6.204], [0.019, 3.773, -6.114], [-1.261, 1.265, -5.381], [-1.231, 6.306, -5.355], [-3.809, 3.78, -5.346], [1.29, 3.778, -5.317], [-1.277, 3.784, -5.314], [1.269, 5.042, -4.456], [-3.775, 2.524, -4.452], [-1.269, 2.521, -4.451], [-1.258, 5.046, -4.445], [1.257, 2.522, -4.44], [0.0, 5.036, -3.561], [-2.518, 2.518, -3.561], [-2.518, 5.036, -3.561], [0.0, 0.0, -3.561], [0.0, 2.518, -3.561], [0.0, 6.294, -2.67], [-2.518, 3.777, -2.67], [-2.518, 6.294, -2.67], [0.0, 1.259, -2.67], [0.0, 3.777, -2.67], [1.259, 3.777, -1.78], [-1.259, 1.259, -1.78], [-1.259, 3.777, -1.78], [-1.259, 6.294, -1.78], [-3.777, 3.777, -1.78], [1.259, 5.036, -0.89], [-1.259, 2.518, -0.89], [-1.259, 5.036, -0.89], [-3.777, 2.518, -0.89], [1.259, 2.518, -0.89], [-2.518, 5.036, 0.0], [0.0, 0.0, 0.0], [0.0, 2.518, 0.0], [0.0, 5.036, 0.0], [-2.518, 2.518, 0.0], [-2.518, 6.294, 0.89], [0.0, 1.259, 0.89], [0.0, 3.777, 0.89], [-2.518, 1.259, 0.89], [-2.518, 3.777, 0.89], [-1.259, 3.777, 1.78], [-1.259, 6.294, 1.78], [-3.777, 3.777, 1.78], [1.259, 3.777, 1.78], [-1.259, 1.259, 1.78], [-1.259, 5.036, 2.67], [-3.777, 2.518, 2.67], [1.259, 2.518, 2.67], [1.259, 5.036, 2.67], [-1.259, 2.518, 2.67], [0.0, 2.518, 3.561], [0.0, 5.036, 3.561], [-2.518, 2.518, 3.561], [-2.518, 5.036, 3.561], [0.0, 0.0, 3.561], [-2.515, 6.292, 4.447], [0.008, 1.258, 4.449], [-0.002, 3.778, 4.446], [-2.515, 1.261, 4.445], [-2.516, 3.776, 4.45], [-1.254, 6.295, 5.325], [-3.775, 3.784, 5.34], [1.256, 3.777, 5.336], [-1.257, 3.773, 5.341], [-1.252, 1.254, 5.336], [-1.249, 5.041, 6.212], [-3.782, 2.516, 6.213], [1.251, 2.532, 6.233], [1.262, 5.031, 6.235], [-1.25, 2.503, 6.232], [-2.522, 2.502, 7.079], [-2.512, 5.054, 7.081], [-0.0, 5.018, 7.124], [0.004, 0.023, 7.138], [0.004, 2.521, 7.162], [-2.505, 3.791, 7.898], [-0.012, 6.238, 7.982], [-2.506, 6.343, 8.013], [0.005, 1.275, 8.07], [-0.014, 3.768, 8.07], [-3.671, 3.786, 8.867], [-1.338, 3.775, 8.88], [-1.251, 6.299, 8.912], [-1.314, 1.238, 8.954], [1.298, 3.786, 8.991], [-1.704, 2.524, 9.644], [-3.318, 2.55, 9.699], [-1.574, 5.035, 9.742], [-3.366, 4.978, 9.746], [1.189, 5.048, 9.888], [-4.098, 3.61, 11.456], [-0.301, 4.932, 11.48], [-2.852, 6.194, 11.564], [-1.592, 2.357, 11.781], [-2.24, 4.291, 13.44], [0.339, 3.043, 13.46], [-1.0, 6.775, 13.481], [-0.934, 0.476, 13.503], [-2.85, 6.159, 15.446], [-1.597, 2.399, 15.41], [-4.104, 3.65, 15.415], [-0.342, 4.904, 15.398], [-3.474, 1.764, 17.34], [0.29, 3.015, 17.334], [-0.966, 0.508, 17.334], [-2.217, 4.272, 17.343], [-2.862, 6.17, 19.232], [-1.585, 2.394, 19.266], [-4.113, 3.656, 19.281], [-0.327, 4.903, 19.265]]}, "structure_relaxed_in_r2scan": {"lattice_angstrom": [[2.518, 5.035, 0.0], [-5.035, 2.518, 0.0], [0.112, -0.72, 32.871]], "species": ["Rh", "Rh", "Rh", "Rh", "Hf", "Hf", "Rh", "Rh", "C", "C", "C", "C", "C", "C", "C", "C", "C", "C", "C", "C", "C", "C", "C", "C", "C", "C", "C", "C", "C", "C", "C", "C", "C", "C", "C", "C", "C", "C", "C", "C", "C", "C", "C", "C", "C", "C", "C", "C", "C", "C", "C", "C", "C", "C", "C", "C", "C", "C", "C", "C", "C", "C", "C", "C", "C", "C", "C", "C", "C", "C", "C", "C", "C", "C", "C", "C", "C", "C", "C", "C", "C", "C", "C", "C", "C", "C", "C", "C", "C", "C", "C", "C", "C", "C", "C", "C", "C", "C", "C", "C", "C", "C", "C", "C", "C", "C", "C", "C", "C", "C", "C", "C", "C", "Rh", "Rh", "Hf", "Hf", "Rh", "Rh", "Rh", "Rh", "Hf", "Hf", "Rh", "Rh", "Rh", "Rh", "Rh", "Rh", "Hf", "Hf", "Rh", "Rh"], "cartesian_positions_angstrom": [[-3.612, 2.258, -11.774], [-2.353, 4.816, -11.688], [-1.047, 1.0, -11.655], [0.198, 3.548, -11.61], [-1.835, 2.906, -9.948], [-2.898, 6.669, -9.83], [-4.179, 4.174, -9.661], [-0.46, 5.434, -9.693], [-3.766, 2.547, -8.135], [1.195, 4.704, -7.961], [1.259, 2.799, -7.948], [-1.248, 4.601, -7.911], [-1.229, 2.944, -7.895], [-2.51, 7.517, -7.208], [-2.536, 2.559, -7.182], [-2.517, 5.021, -7.135], [0.009, 2.607, -7.096], [-0.009, 4.936, -7.084], [0.004, 6.281, -6.29], [-0.008, 1.275, -6.292], [-2.467, 6.28, -6.241], [-2.579, 3.787, -6.216], [0.018, 3.768, -6.116], [-1.258, 1.263, -5.384], [-1.242, 6.295, -5.358], [-3.798, 3.777, -5.345], [1.288, 3.78, -5.311], [-1.278, 3.776, -5.314], [1.271, 5.044, -4.454], [-3.78, 2.516, -4.458], [-1.266, 2.518, -4.453], [-1.261, 5.038, -4.446], [1.261, 2.519, -4.442], [0.0, 5.036, -3.561], [-2.518, 2.518, -3.561], [-2.518, 5.036, -3.561], [0.0, 0.0, -3.561], [0.0, 2.518, -3.561], [0.0, 6.294, -2.67], [-2.518, 3.777, -2.67], [-2.518, 6.294, -2.67], [0.0, 1.259, -2.67], [0.0, 3.777, -2.67], [1.259, 3.777, -1.78], [-1.259, 1.259, -1.78], [-1.259, 3.777, -1.78], [-1.259, 6.294, -1.78], [-3.777, 3.777, -1.78], [1.259, 5.036, -0.89], [-1.259, 2.518, -0.89], [-1.259, 5.036, -0.89], [-3.777, 2.518, -0.89], [1.259, 2.518, -0.89], [-2.518, 5.036, 0.0], [0.0, 0.0, 0.0], [0.0, 2.518, 0.0], [0.0, 5.036, 0.0], [-2.518, 2.518, 0.0], [-2.518, 6.294, 0.89], [0.0, 1.259, 0.89], [0.0, 3.777, 0.89], [-2.518, 1.259, 0.89], [-2.518, 3.777, 0.89], [-1.259, 3.777, 1.78], [-1.259, 6.294, 1.78], [-3.777, 3.777, 1.78], [1.259, 3.777, 1.78], [-1.259, 1.259, 1.78], [-1.259, 5.036, 2.67], [-3.777, 2.518, 2.67], [1.259, 2.518, 2.67], [1.259, 5.036, 2.67], [-1.259, 2.518, 2.67], [0.0, 2.518, 3.561], [0.0, 5.036, 3.561], [-2.518, 2.518, 3.561], [-2.518, 5.036, 3.561], [0.0, 0.0, 3.561], [-2.52, 6.292, 4.45], [0.002, 1.257, 4.452], [-0.01, 3.779, 4.452], [-2.515, 1.262, 4.452], [-2.52, 3.776, 4.452], [-1.258, 6.3, 5.337], [-3.778, 3.782, 5.347], [1.25, 3.781, 5.337], [-1.264, 3.78, 5.347], [-1.254, 1.258, 5.347], [-1.26, 5.043, 6.226], [-3.778, 2.519, 6.232], [1.251, 2.536, 6.236], [1.26, 5.032, 6.239], [-1.249, 2.511, 6.238], [-2.512, 2.508, 7.094], [-2.521, 5.058, 7.096], [0.0, 5.02, 7.129], [-0.003, 0.017, 7.143], [0.003, 2.512, 7.171], [-2.512, 3.798, 7.91], [-0.005, 6.244, 7.994], [-2.508, 6.34, 8.02], [0.006, 1.259, 8.077], [-0.016, 3.766, 8.069], [-3.685, 3.774, 8.871], [-1.342, 3.791, 8.882], [-1.245, 6.299, 8.912], [-1.306, 1.246, 8.967], [1.293, 3.787, 8.992], [-1.693, 2.551, 9.674], [-3.344, 2.537, 9.694], [-1.522, 5.043, 9.736], [-3.452, 4.972, 9.757], [1.213, 5.053, 9.903], [-4.12, 3.421, 11.484], [-0.33, 4.728, 11.453], [-2.833, 6.001, 11.583], [-1.597, 2.081, 11.762], [-2.243, 4.091, 13.408], [0.324, 2.846, 13.452], [-0.999, 6.563, 13.479], [-0.945, 0.269, 13.546], [-2.844, 5.94, 15.437], [-1.606, 2.207, 15.375], [-4.107, 3.438, 15.404], [-0.343, 4.698, 15.42], [-3.465, 1.564, 17.342], [0.281, 2.801, 17.315], [-0.973, 0.311, 17.316], [-2.213, 4.057, 17.34], [-2.885, 5.962, 19.229], [-1.561, 2.186, 19.279], [-4.113, 3.45, 19.238], [-0.339, 4.698, 19.25]]}}], "notes_on_the_results": {"notes": ["the search could add or remove atoms at the chemical potentials given, as if from a reservoir, and the interface energy includes what that gained; had the two crystals been their only source, with pure elements left over, the same cells would give 4.49 J/m², or less if those elements reacted in turn"]}, "run_times": ["structure search with the learned potential PET-MAD (133 atoms): 825 s on 16 vCPUs (AMD EPYC).", "r²SCAN relaxation in our DFT code (133 atoms): 281 s on 16 vCPUs (Intel Xeon).", "r²SCAN single point in our DFT code (133 atoms): 860 s on 16 vCPUs (Intel Xeon)."]}